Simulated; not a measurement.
{"formula": "Ra2BiIrO6", "space_group": "Fm-3m", "property": "relaxed structure and formation energy", "method": {"name": "r²SCAN", "program": "dft", "known_error": "On oxides and halides in our tests, it missed measured formation enthalpies by 0.07 eV per atom and volumes by 1% on average."}, "notes": ["A learned potential took the relaxation's first steps, and DFT finished it. No distortion of lower symmetry was looked for, except any that an order of spins or orbitals brings, so the crystal may be unstable against one.", "The hull is built from a list of measured and predicted phases of these elements, in the same method. Most of those were relaxed by a learned potential and then loosely by DFT, which in a few left the potential's cell as it was.", "In our tests the cohesive energies of 22 transition metals missed by 0.4 eV per atom on average, and a compound carries its elements' errors in proportion.", "Without spin–orbit coupling, which lowers free atoms of Tl, Pb, Bi and Po, the cohesive energy is too high.", "The states at the Fermi level are averaged over about 0.1 eV.", "The formation energy is relative to bcc Ra, rhombohedral Bi, fcc Ir and O₂ molecules.", "Nearly all the compounds of Ra from which the hull is built are copies of like elements' compounds, so a missing competing phase is likelier than usual.", "Radium has no stable isotope, so this crystal is radioactive.", "Without a U, r²SCAN can turn an insulating oxide or halide with moments into a metal.", "The magnetic orders were compared without spin–orbit coupling, which is strong on Ir, and can change which is lowest.", "r²SCAN can give a metal moments that are too large, or that the real one lacks, and can choose the wrong order."], "values": {"formation_energy_eV_per_atom": -1.847, "energy_above_hull_meV_per_atom": 16, "cohesive_energy_eV_per_atom": 4.79, "band_gap_eV": 0.0, "states_at_fermi_level_per_eV_per_atom": 0.35, "unenhanced_sommerfeld_coefficient_mJ_per_K2_per_mol_of_atoms": 0.82, "density_g_per_cm3": 10.0, "volume_Å3_per_atom": 15.77, "magnetic_order": "ferromagnetic", "kind_of_order_is_decided_in_this_method": true, "net_moment_μB_per_formula_unit": 2.0, "formation_energy_with_spin_orbit_eV_per_atom": -1.812, "band_gap_with_spin_orbit_eV": 0.0, "states_at_fermi_level_with_spin_orbit_per_eV_per_atom": null, "dimensions_of_bonding": 3, "is_polar": false, "nearest_neighbours_Å": {"Ir–O": 1.98, "Bi–O": 2.31, "Ra–O": 3.04}, "neighbours": {"Ra": "12 O at 3.04 Å [RaO₁₂ cuboctahedron]", "Bi": "6 O at 2.31 Å [BiO₆ octahedron]", "Ir": "6 O at 1.98 Å [IrO₆ octahedron]", "O": "1 Ir at 1.98 Å, 1 Bi at 2.31 Å (Ir–O–Bi 180°) and 4 Ra at 3.04 Å"}, "shortest_distances_of_other_pairs_Å": {"Ra–Bi": 3.71, "Ra–Ir": 3.71}, "lowest_mixture_of_other_formulas": [{"formula": "Ra4BiIr3O12", "space_group": "C2/m", "share_of_atoms": 0.667, "formation_energy_eV_per_atom": -1.824, "structure_is_by_analogy": true}, {"formula": "RaBiO3", "space_group": "C2/m", "share_of_atoms": 0.333, "formation_energy_eV_per_atom": -1.941, "structure_is_by_analogy": true}], "energy_above_that_mixture_meV_per_atom": 16}, "structure": {"cell": {"a": 8.576}, "sites": [["Ra", "8c", 0.25, 0.25, 0.25], ["Bi", "4a", 0, 0, 0], ["Ir", "4b", 0.5, 0.5, 0.5], ["O", "24e", 0.2689, 0, 0]], "relaxed_in": "r²SCAN", "before_relaxation": {"source": "a guess, made by putting other elements into another crystal's structure, with its cell estimated from like compounds, by learned potentials and a fit to DFT's volumes", "space_group": "P-1", "cell": {"a": 6.043, "b": 6.051, "c": 6.058, "alpha": 60.62, "beta": 60.71, "gamma": 60.34}, "sites": [["Ra", "2i", 0.2493, 0.2508, 0.2523], ["Bi", "1a", 0, 0, 0], ["Ir", "1h", 0.5, 0.5, 0.5], ["O", "2i", 0.2341, 0.299, 0.7222], ["O", "2i", 0.2538, 0.7714, 0.6954], ["O", "2i", 0.3104, 0.7255, 0.2231]]}}, "notes_on_the_results": {"notes": ["The values with spin–orbit coupling rest on a further run, with no atom moved and the spins started along c. All the others leave it out. In our tests on four compounds of Pb, formation energies lay 0.12 eV per atom below measured enthalpies on average without the coupling, and 0.03 below with it. The states vary steeply with energy near the Fermi level, so their average can be far from the density at that level itself.", "The crystal's relaxation began in space group P-1 with 10 atoms in the primitive cell, and ended within 0.03 Å of the higher symmetry of space group Fm-3m.", "Through its 12 O, Ra shares faces with 6 Ra, 4 Bi and 4 Ir, and corners with 12 Ra. Through its 6 O, Bi shares faces with 8 Ra, and corners with 6 Ir. Through its 6 O, Ir shares faces with 8 Ra, and corners with 6 Bi.", "No other structure of this formula was found to lie lower.", "The relaxed crystal is itself among the listed phases, one built by analogy with a form of Ba₂BiIrO₆."]}, "run_times": {"relaxation_and_ground_state": ["The learned potential PET-MAD, first guess at the structure, which DFT may not use (10 atoms): 13 s on 4 vCPUs (Intel Xeon).", "r²SCAN single point, 2 runs (10 atoms): 28 s (5×5×5 k-mesh, light settings) and 3.0 min (4×4×4 k-mesh, spin-polarised) on 4 vCPUs.", "r²SCAN single point, 6 runs (spin-polarised, light settings): from 16 s (10 atoms, 5×5×5 k-mesh) to 90 s (20 atoms, 72 k-points) on 16 vCPUs, summing to 3.6 min.", "r²SCAN relaxation, 6 runs (spin-polarised): from 1.8 min (20 atoms, 256 k-points, 2 steps) to 16 min (20 atoms, 108 k-points, 22 steps) on 16 vCPUs (Intel Xeon), summing to 43 min.", "r²SCAN relaxation, 2 runs (40 atoms, spin-polarised): 21 min (128 k-points, 2 steps) and 92 min (60 k-points, 14 steps) on 32 vCPUs (Intel Xeon).", "r²SCAN relaxation, with its SCF unconverged, 2 runs (40 atoms, spin-polarised): 10 min (60 k-points) and 16 min (128 k-points) on 16 vCPUs (Intel Xeon).", "r²SCAN single point with band energies, 3 runs (10 atoms, 8×8×8 k-mesh, spin-polarised): from 93 s (bands at 120 k-points) to 2.4 min (bands at 722 k-points) on 16 vCPUs (Intel Xeon), summing to 5.6 min.", "r²SCAN single point with density of states (10 atoms, 5×5×5 k-mesh, 10×10×10 k-mesh for the density of states, spin-polarised): 56 s on 16 vCPUs (Intel Xeon).", "r²SCAN+SOC single point with density of states (10 atoms, 5×5×5 k-mesh, 10×10×10 k-mesh for the density of states): 5.8 min on 16 vCPUs (Intel Xeon).", "Together these used 83 vCPU-hours."]}}